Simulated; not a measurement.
{"formula": "Ag2Pu2O7", "space_group": "C2/m", "property": "magnetic ground state among collinear orders", "method": {"name": "r²SCAN+U (U = 1 eV on Pu)", "program": "dft", "known_error": "Our tests don't give its error for the magnetic order of a compound of Np or Pu, and it can choose the wrong order, or give one to a crystal that really has none."}, "notes": ["The moments are spins alone, and a site's is that within a sphere whose radius is about 0.4 of its atom's shortest bond.", "A label such as Pu1 counts that element's sites, in the structure's order.", "The values with spin–orbit coupling rest on a further run, with no atom moved and the spins started along c. All the others leave it out. A small change in an actinide's spin doesn't show that the coupling matters little.", "The moments on plutonium are the spins alone, without the orbital moment, which opposes the spin and is usually as large or larger. The real moments on plutonium, and their order, may be quite different, or they may vanish.", "With spin–orbit coupling a gap in r²SCAN+U is usually too narrow, so it needn't be nearer the real one than the gap without."], "caution": "Some of these results are doubtful; see the notes after them.", "structure": {"cell": {"a": 12.687, "b": 8.051, "c": 6.632, "beta": 110.8}, "sites": [["Ag", "2a", 0, 0, 0], ["Ag", "2b", 0, 0.5, 0], ["Ag", "4h", 0, 0.2503, 0.5], ["Pu", "4e", 0.25, 0.25, 0], ["Pu", "4i", 0.2592, 0, 0.5475], ["O", "4i", 0.1045, 0, 0.4518], ["O", "4i", 0.2826, 0, 0.9287], ["O", "4i", 0.4169, 0, 0.6316], ["O", "8j", 0.0945, 0.2097, 0.8874], ["O", "8j", 0.2498, 0.2852, 0.7002]], "relaxed_in": "r²SCAN+U (U = 1 eV on Pu)", "starting_structure": "a guess, made by putting other elements into another crystal's structure, and relaxing or resizing it with learned potentials"}, "values": {"magnetic_order": "antiferromagnetic", "kind_of_order_is_decided_in_this_method": true, "net_moment_μB_per_formula_unit": 0.0, "site_moments_μB": {"Pu1": [1.2, -1.2], "Pu2": [2.53, -2.53], "O1": [0.16, -0.16], "O2": [0.09, -0.09], "O3": [0.15, -0.15], "O4": [0.08, -0.08], "O5": [0.09, -0.09]}, "with_spin_orbit": {"sizes_of_spin_moments_μB": {"Pu": {"from": 1.08, "to": 2.37}, "O": 0.09}}, "without_it_on_the_same_k_points": {"sizes_of_spin_moments_μB": {"Pu": {"from": 1.2, "to": 2.53}, "O": 0.11}}, "list_of_orders": [{"order": "the ground state's order (spins opposed in none of the Pu1–Pu2 pairs at 3.65 Å, none of the Pu1–Pu1 pairs at 4.03 Å, all of the Pu2–Pu2 pairs at 4.07 Å, all of the Pu1–Pu2 pairs at 4.12 Å and none at 6.21 Å)", "energy_meV_per_magnetic_atom": -4.8}, {"order": "spins opposed in none of the Pu1–Pu2 pairs at 3.65 Å, none of the Pu1–Pu1 pairs at 4.03 Å, all of the Pu2–Pu2 pairs at 4.07 Å, all of the Pu1–Pu2 pairs at 4.12 Å and all at 6.21 Å", "energy_meV_per_magnetic_atom": -4.5}, {"order": "spins opposed in none of the Pu1–Pu2 pairs at 3.65 Å, none of the Pu1–Pu1 pairs at 4.03 Å, none of the Pu2–Pu2 pairs at 4.07 Å, none of the Pu1–Pu2 pairs at 4.12 Å and all at 6.21 Å", "energy_meV_per_magnetic_atom": -1.8}, {"order": "parallel spins", "energy_meV_per_magnetic_atom": 0}]}, "ground_state": {"method": "r²SCAN+U", "program": "dft", "energy_above_hull_meV_per_atom": 99}, "notes_on_the_results": {"notes": ["By their coarse meshes of k-points, the list's energies can be several meV off.", "Spins are parallel out to 4.03 Å, and opposed in all of the Pu2–Pu2 pairs at 4.07 Å and in all of the Pu1–Pu2 pairs at 4.12 Å. The pairs that O bridges at over 140° are Pu–O–Pu at 4.03 Å (140°), all parallel; and Pu–O–Pu at 4.12 Å (141°), all opposed.", "This is the lowest state found from 15 collinear starts. The list's distances and energies, per Pu, are from rougher runs with fewer k-points, on the structure relaxed from parallel spins. With the full k-points, and relaxed only where that promised a gain, this state lies 4.7 meV per Pu below parallel spins. Relaxing this order promised next to no gain, so its structure is the one to which the parallel start relaxed. The list leaves out further states, from +2.8 up.", "The electrons with a U may settle in several states, and this is the lowest that a search found in this cell.", "The ground state's band edges weren't searched for again with spin–orbit coupling, so its gap with that may be too wide."]}}